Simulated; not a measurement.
{"formula": "Hf6ZrNb", "space_group": "Amm2", "property": "Bader charges", "method": {"name": "r²SCAN, with Bader's analysis of the density", "program": "our DFT code", "known_error": "In our tests on over 100 crystals, our DFT code's and VASP's mean charges of an element differed by 0.01 e in the median, and by about 0.3 e at most, in perchlorates, where our DFT code's match a calculation with all the electrons."}, "notes": ["Sites are numbered by element in the order of the structure's list, and are given only where an element's atoms differ by 0.05 e or more.", "A Bader charge is not an oxidation state: in a salt it's usually smaller, and in an alloy it also counts how the atoms share the space.", "Our own script averages the atoms' charges, and gives any maximum of the density on a bond between two like atoms of a non-metal or metalloid to those atoms.", "Electrons between the atoms, as in an electride, count as an atom's unless the density has a maximum there.", "The values leave out spin–orbit coupling."], "structure": {"cell": {"a": 4.699, "b": 7.892, "c": 9.443}, "sites": [["Hf", "2a", 0, 0, 0], ["Hf", "2a", 0, 0, 0.4436], ["Hf", "4d", 0, 0.2129, 0.7139], ["Hf", "4e", 0.5, 0.2208, 0.9396], ["Zr", "2b", 0.5, 0, 0.2117], ["Nb", "2b", 0.5, 0, 0.6557]], "relaxed_in": "r²SCAN", "starting_structure": "a calculated one from the Alexandria database"}, "values": {"mean_charges_e": {"Hf": 0.12, "Zr": 0.61, "Nb": -1.34}, "charges_of_unlike_sites_e": {"Hf1": -0.61, "Hf2": 0.51, "Hf3": 0.26, "Hf4": 0.16}, "mean_basin_volumes_Å3": {"Hf": 21.6, "Zr": 18.8, "Nb": 26.9}}, "ground_state": {"method": "r²SCAN", "program": "our DFT code", "energy_above_hull_meV_per_atom": 85, "magnetic_order": "none"}, "run_times": {"this_property": ["Our DFT code, r²SCAN single point with Bader charges (8 atoms, 512 k-points): 2.1 min on 4 vCPUs (Intel Xeon)."]}}